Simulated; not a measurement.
{"formula": "Ge3Si13", "space_group": "P1", "property": "relaxed structure and formation energy", "method": {"name": "r²SCAN", "program": "dft", "known_error": "On alloys and other crystals with few anions or none in our tests, it missed measured formation enthalpies by 0.05 eV per atom and volumes by 1.5% on average. Its competing phases and elements may have used one too. Put on one zero, their energies agreed within 0.13 meV per atom in nine of ten, but about one magnetic run in fifty ended in another state."}, "notes": ["A learned potential took the relaxation's first steps, and DFT finished it. No distortion of lower symmetry was looked for, except any that an order of spins or orbitals brings, so the crystal may be unstable against one.", "The hull is built from a list of measured and predicted phases of these elements, in the same method. Most of those were relaxed by a learned potential and then loosely by DFT, which in a few left the potential's cell as it was.", "A label such as Ge1 counts that element's sites, in the structure's order.", "The formation energy is relative to diamond Ge and diamond Si.", "Our list of phases has no other structure of this formula, so none was compared."], "structure": {"cell": {"a": 6.714, "b": 10.254, "c": 10.255, "alpha": 81.78, "beta": 70.9, "gamma": 83.74}, "sites": [["Ge", "1a", 0, 0, 0], ["Ge", "1a", 0.0008, 0.3736, 0.8759], ["Ge", "1a", 0.3724, 0.6059, 0.046], ["Ge", "1a", 0.5001, 0.8155, 0.062], ["Ge", "1a", 0.8728, 0.6736, 0.3581], ["Ge", "1a", 0.8739, 0.5506, 0.7305], ["Si", "1a", 0.0004, 0.2499, 0.2506], ["Si", "1a", -0.0003, 0.8787, 0.3754], ["Si", "1a", 0.0002, 0.755, 0.7478], ["Si", "1a", 0.0025, 0.498, 0.4966], ["Si", "1a", 0.3723, 0.8614, 0.2995], ["Si", "1a", 0.3725, 0.7369, 0.6708], ["Si", "1a", 0.3736, 0.1109, 0.5464], ["Si", "1a", 0.3746, 0.2329, 0.1717], ["Si", "1a", 0.3747, 0.4839, 0.4215], ["Si", "1a", 0.378, 0.9884, 0.9176], ["Si", "1a", 0.3794, 0.3597, 0.7941], ["Si", "1a", 0.4931, 0.6882, 0.4384], ["Si", "1a", 0.4962, 0.5636, 0.8082], ["Si", "1a", 0.499, 0.0631, 0.3134], ["Si", "1a", 0.5004, 0.1896, 0.9363], ["Si", "1a", 0.5008, 0.3127, 0.5613], ["Si", "1a", 0.5001, 0.4338, 0.1894], ["Si", "1a", 0.5002, 0.9393, 0.6854], ["Si", "1a", 0.8718, 0.1713, 0.857], ["Si", "1a", 0.8725, 0.0487, 0.2369], ["Si", "1a", 0.8722, 0.4203, 0.1126], ["Si", "1a", 0.8739, 0.9249, 0.6084], ["Si", "1a", 0.8748, 0.2968, 0.4835], ["Si", "1a", 0.8776, 0.7947, 0.982], ["Si", "1a", 0.9948, 0.6234, 0.1228], ["Si", "1a", 0.9994, 0.1264, 0.6239]], "relaxed_in": "r²SCAN", "before_relaxation": {"source": "a calculated one from the Open Quantum Materials Database", "space_group": "P1", "cell": {"a": 6.749, "b": 10.308, "c": 10.309, "alpha": 81.78, "beta": 70.9, "gamma": 83.74}, "sites": [["Ge", "1a", 0, 0, 0], ["Ge", "1a", 0.0012, 0.3723, 0.8766], ["Ge", "1a", 0.3726, 0.6053, 0.0462], ["Ge", "1a", 0.5009, 0.816, 0.0622], ["Ge", "1a", 0.8733, 0.673, 0.3586], ["Ge", "1a", 0.8742, 0.5501, 0.7306], ["Si", "1a", 0.0004, 0.2499, 0.2507], ["Si", "1a", 0.0002, 0.8789, 0.3757], ["Si", "1a", 0.0012, 0.7546, 0.7479], ["Si", "1a", 0.0033, 0.4964, 0.4968], ["Si", "1a", 0.3724, 0.8614, 0.3004], ["Si", "1a", 0.3731, 0.736, 0.671], ["Si", "1a", 0.3739, 0.11, 0.5465], ["Si", "1a", 0.3744, 0.2329, 0.1719], ["Si", "1a", 0.3751, 0.4833, 0.4218], ["Si", "1a", 0.3787, 0.9883, 0.9169], ["Si", "1a", 0.3803, 0.3586, 0.794], ["Si", "1a", 0.4929, 0.6877, 0.4388], ["Si", "1a", 0.4958, 0.5625, 0.8081], ["Si", "1a", 0.499, 0.0632, 0.3134], ["Si", "1a", 0.5003, 0.189, 0.9365], ["Si", "1a", 0.501, 0.3118, 0.5613], ["Si", "1a", 0.5006, 0.4333, 0.1899], ["Si", "1a", 0.5009, 0.9383, 0.6852], ["Si", "1a", 0.8711, 0.1706, 0.8563], ["Si", "1a", 0.8724, 0.0488, 0.2375], ["Si", "1a", 0.872, 0.4203, 0.1134], ["Si", "1a", 0.8745, 0.9239, 0.6087], ["Si", "1a", 0.8749, 0.2958, 0.4837], ["Si", "1a", 0.8789, 0.7941, 0.9817], ["Si", "1a", 0.9946, 0.6233, 0.1227], ["Si", "1a", 0.9997, 0.1254, 0.6236]]}}, "values": {"formation_energy_eV_per_atom": 0.005, "energy_above_hull_meV_per_atom": 5, "cohesive_energy_eV_per_atom": 4.52, "band_gap_eV": 0.75, "gap_is_direct": false, "least_direct_gap_eV": 1.06, "density_g_per_cm3": 2.94, "volume_Å3_per_atom": 20.59, "magnetic_order": "none", "dimensions_of_bonding": 3, "is_polar": true, "nearest_neighbours_Å": {"Si–Si": 2.35, "Ge–Si": 2.39}, "neighbours": {"Ge1 and Ge5": "4 Si at 2.39 to 2.40 Å [tetrahedron]", "Ge2, Ge3, Ge4 and Ge6": "3 Si at 2.39 to 2.40 Å and 1 Ge at 2.44 to 2.45 Å", "Si1, Si6, Si7, Si8, Si9, Si14, Si15, Si16, Si18, Si22, Si23 and Si26": "4 Si at 2.35 to 2.37 Å [tetrahedron]", "Si2, Si3, Si5, Si11, Si12, Si17, Si20 and Si21": "3 Si at 2.35 to 2.37 Å and 1 Ge at 2.40 Å", "Si4, Si10, Si13, Si19, Si24 and Si25": "2 Si at 2.35 to 2.36 Å and 2 Ge at 2.39 to 2.40 Å"}, "lowest_mixture_of_other_formulas": [{"formula": "Si", "share_of_atoms": 0.812}, {"formula": "Ge", "share_of_atoms": 0.188}], "energy_above_that_mixture_meV_per_atom": 5}, "notes_on_the_results": {"notes": ["The relaxed crystal is itself among the listed phases, one from OQMD.", "No moments survive from a start with parallel spins.", "The band gap is indirect, from Γ to a point near k = (0.41, −0.17, 0.17). The least direct gap lies at a point near k = (0.35, −0.2, 0.2). Here k is in the reciprocal axes of the conventional cell.", "At its size, the gap in r²SCAN is typically 20 to 40% too narrow, by our tests, and can be under half the real one."]}, "run_times": {"relaxation_and_ground_state": ["The learned potential PET-MAD, first guess at the structure, which DFT may not use (32 atoms): 16 s on 4 vCPUs (AMD EPYC).", "r²SCAN single point, 2 runs (32 atoms): 20 s (18 k-points, spin-polarised) and 28 s (72 k-points) on 16 vCPUs (AMD EPYC).", "r²SCAN relaxation (32 atoms, 40 k-points, 4 steps): 28 s on 16 vCPUs (AMD EPYC).", "r²SCAN single point with band energies, 4 runs (32 atoms, 40 k-points): from 23 s (bands at 15 k-points) to 75 s (bands at 129 k-points) on 16 vCPUs (AMD EPYC), summing to 3.9 min.", "Together these used 83 vCPU-minutes."]}}